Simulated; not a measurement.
{"formula": "AuSe2Br6", "space_group": "P-1", "property": "refractive index and optical absorption", "method": {"name": "r²SCAN+rVV10 by independent particles, moved to HSE06's gap, without excitons, local fields, phonons or spin–orbit coupling", "program": "dft", "known_error": "We have no test on magnets, and in our tests on 54 other crystals with direct gaps over 1.2 eV, it missed the refractive index measured below the gap by 3% on average."}, "notes": ["The onsets rest on HSE06's gap, which is too narrow in such crystals, and leave out excitons, which lower a real edge and so take back much of that error, or reverse it. In our two tests, that gap lay 0.3 and 0.4 eV above the measured edge of absorption.", "The remaining notes are on the crystal's structure and ground state.", "r²SCAN+rVV10 can choose the wrong magnetic order, or give one to a crystal that really has none."], "caution": "Some of these results are doubtful; see the notes after them.", "structure": {"cell": {"a": 4.247, "b": 7.681, "c": 8.828, "alpha": 103.23, "beta": 99.43, "gamma": 90.74}, "sites": [["Au", "1a", 0, 0, 0], ["Se", "2i", 0.3501, 0.2296, 0.2269], ["Br", "2i", 0.0964, 0.4946, 0.2089], ["Br", "2i", 0.2554, 0.196, 0.4719], ["Br", "2i", 0.3099, 0.15, 0.837]], "relaxed_in": "r²SCAN+rVV10", "starting_structure": "a calculated one, made by putting other elements into a structure from the Materials Project or the Crystallography Open Database and relaxing it with the learned potential PET-OMat"}, "values": {"refractive_index_at_long_wavelengths": 2.99, "electronic_permittivity": 9.33, "refractive_index_at_589_nm": 2.74, "refractive_index_at_589_nm_by_polarisation": {"at 37° from a": 2.1, "at 53° from b": 2.69, "at 40° from b": 3.42}, "birefringence_at_long_wavelengths": 1.502, "birefringence_at_589_nm": 1.32, "abbe_number": null, "onset_of_direct_absorption_at_1_per_μm_eV": 1.02, "onset_above_band_gap_eV": 0.2, "onset_of_direct_absorption_at_10_per_μm_eV": 1.02, "direct_absorption_at_589_nm_per_μm": 6.2, "efficiency_of_an_ideal_solar_cell_0.5_μm_thick_by_direct_absorption_percent": 23.1}, "ground_state": {"method": "r²SCAN+rVV10", "program": "dft", "energy_above_hull_meV_per_atom": 42, "magnetic_order": "antiferromagnetic"}, "notes_on_the_results": {"notes": ["Every transition is moved up by 0.64 eV, which makes the least direct gap 1.02 eV, as in HSE06. The band gap in HSE06 is 0.83 eV, and without phonons nothing is absorbed between the two.", "The transition across r²SCAN+rVV10's least direct gap is weak: its Kane energy 2|p|²/m is 0.29 eV, as a mean over polarisations. The first transition at that point whose mean Kane energy is 1 eV or more lies 2.86 eV higher. But absorption is strong just above that gap, so the transition across the least direct gap doesn't describe the edge.", "Up to 8 eV, the mean ε₂, smoothed by 0.1 eV, has peaks of 19 at 1.1 eV, 3.5 at 2.4 eV and 7.6 at 4.0 eV.", "Light of 589 nm lies above the direct gap, so the index there is the real part of a complex one, which we haven't tested and which can change fast with the wavelength. The mean index doesn't rise from 656 nm to 486, where it is 2.37 and 2.36, so it has no Abbe number.", "The mean indices, the absorption, its onsets and the efficiency are from n and k averaged over the three principal polarisations, whose permittivities are the eigenvalues of the complex tensor. The electronic permittivity is the mean of those eigenvalues in the static limit, and so needn't be the mean index squared. At 589 nm the three polarisations have indices of 2.12, 2.69 and 3.42, and coefficients 4πk/λ of 2.5, 3.3 and 13 per μm. Where the polarisations differ much, a real film or powder can be far from their mean, depending on its grains' size and orientation.", "Sunlight (AM1.5G) offers 52.9 mA/cm² above the band gap of 0.83 eV, of which a film 500 nm thick on a mirror, with no reflection at its front, absorbs 46.3 by direct transitions. With only the radiative loss of a perfect absorber with that gap, a film's efficiency would be 23.1%. That is as uncertain as the absorption near the edge.", "The shift exceeds the gap that it corrects, so the strength of the absorption near the edge is uncertain. Where that absorption is strong, the index is uncertain too, even at long wavelengths. In a magnet one shift for all transitions is crude, and those within an ion's own shell, which colour many such crystals, are missing. Local fields, which are strong in a molecule or a molecular ion, would lower the index most along its bonds, and can halve the birefringence. If p, d or f levels of Au form a band edge, spin–orbit coupling mixes them, which can brighten a weak or forbidden transition, though not one that parity forbids.", "The remaining notes are on the crystal's structure and ground state.", "In r²SCAN+rVV10, a gap as narrow as this crystal's is often half the real one, or less."]}, "run_times": {"this_property": ["HSE06 single point with band energies (18 atoms, 18 k-points, bands at 12 k-points, spin-polarised): 77 s on 32 vCPUs (Intel Xeon).", "r²SCAN+rVV10 single point with independent-particle optics (18 atoms, 180 k-points, 190 bands, k·p interpolation between the k-points, spin-polarised): 4.6 min on 16 vCPUs (Intel Xeon).", "r²SCAN+rVV10 single point with independent-particle optics (18 atoms, 180 k-points, 1 k-point for the optics, 24 empty bands, spin-polarised): 2.4 min on 16 vCPUs (Intel Xeon).", "Together these used 2.6 vCPU-hours."]}}